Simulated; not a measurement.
{"formula": "Ni2CuGa", "space_group": "P4/mmm", "property": "plasma frequency and Fermi velocity", "method": {"name": "r²SCAN", "program": "The DFT code and BoltzTraP2 26.3.1", "known_error": "In our tests on 28 metals, its plasma frequencies missed the measured ones by 13% in the median and were mostly too high, most of all in the magnets Fe and FeSn, at 1.7 and 2.6 times the measured."}, "notes": ["BoltzTraP2 interpolated the bands from 990 irreducible k-points. The sums over the Fermi surface are at 300 K, without spin–orbit coupling. The plasma frequency is Drude's, unscreened. All electrons are taken to have one mean free path λ, which isn't calculated. Correlations that make electrons heavier are left out."], "structure": {"cell": {"a": 3.672, "c": 3.355}, "sites": [["Ni", "2e", 0, 0.5, 0.5], ["Cu", "1a", 0, 0, 0], ["Ga", "1c", 0.5, 0.5, 0]], "relaxed_in": "r²SCAN", "starting_structure": "a calculated one from the Open Quantum Materials Database"}, "values": {"plasma_frequency_eV": 4.14, "rms_fermi_velocity_1e5_m_per_s": 5.3, "resistivity_times_mean_free_path_1e-16_ohm_m2": 16.6, "lowest_plasma_frequency_eV": 3.54, "highest_plasma_frequency_eV": 5.13, "resistivity_times_mean_free_path_along_best_axis_1e-16_ohm_m2": 11.6, "resistivity_times_mean_free_path_along_worst_axis_1e-16_ohm_m2": 21.2}, "ground_state": {"method": "r²SCAN", "program": "dft", "energy_above_hull_meV_per_atom": 0, "magnetic_order": "none"}, "notes_on_the_results": {"notes": ["The plasma frequency is 3.54 eV in the ab plane and 5.13 along c, with a root mean square of 4.14. On their own k-mesh, these sums have 0.26 states per eV and atom at the Fermi level.", "The resistivity times λ is 21.2 × 10⁻¹⁶ Ω m² in the ab plane and 11.6 along c, with a harmonic mean of 16.6."]}, "run_times": {"this_property": ["r²SCAN single point with band energies, 5 runs (4 atoms, 972 k-points): from 10 s (bands at 320 k-points) to 18 s (bands at 392 k-points) on 4 vCPUs (AMD EPYC), summing to 72 s.", "BoltzTraP2, band interpolation and Boltzmann transport, 3 runs (4 atoms, 6 bands): from 7 s (164 irreducible k-points) to 12 s (990 irreducible k-points) on 4 vCPUs (Intel Xeon), summing to 26 s.", "Together these used 6.5 vCPU-minutes."]}}